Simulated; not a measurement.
{"formula": "TiCu8Zn2", "space_group": "C2/m", "property": "plasma frequency and Fermi velocity", "method": {"name": "r²SCAN", "program": "The DFT code and BoltzTraP2 26.3.1", "known_error": "In our tests on 28 metals, its plasma frequencies missed the measured ones by 13% in the median and were mostly too high, most of all in the magnets Fe and FeSn, at 1.7 and 2.6 times the measured."}, "notes": ["BoltzTraP2 interpolated the bands from 1217 irreducible k-points. The sums over the Fermi surface are at 300 K, without spin–orbit coupling. The plasma frequency is Drude's, unscreened. All electrons are taken to have one mean free path λ, which isn't calculated. Correlations that make electrons heavier are left out."], "structure": {"cell": {"a": 13.06, "b": 3.652, "c": 5.877, "beta": 106.19}, "sites": [["Ti", "2a", 0, 0, 0], ["Cu", "4i", 0.0914, 0, 0.4609], ["Cu", "4i", 0.1823, 0, 0.9101], ["Cu", "4i", 0.3629, 0, 0.8099], ["Cu", "4i", 0.4544, 0, 0.2748], ["Zn", "4i", 0.2723, 0, 0.3534]], "relaxed_in": "r²SCAN", "starting_structure": "a calculated one from the Alexandria database"}, "values": {"plasma_frequency_eV": 3.95, "rms_fermi_velocity_1e5_m_per_s": 4.28, "resistivity_times_mean_free_path_1e-16_ohm_m2": 14.9, "lowest_plasma_frequency_eV": 3.4, "highest_plasma_frequency_eV": 4.29, "resistivity_times_mean_free_path_along_best_axis_1e-16_ohm_m2": 13.1, "resistivity_times_mean_free_path_along_worst_axis_1e-16_ohm_m2": 20.5}, "ground_state": {"method": "r²SCAN", "program": "dft", "energy_above_hull_meV_per_atom": 35, "magnetic_order": "none"}, "notes_on_the_results": {"notes": ["The plasma frequency is 4.29 eV along b, 4.09 at 26° from [101] and 3.40 at 17° from [10−1], with a root mean square of 3.95. On their own k-mesh, these sums have 0.40 states per eV and atom at the Fermi level.", "The resistivity times λ is 13.1 × 10⁻¹⁶ Ω m² at 27° from [101], 13.2 along b and 20.5 at 15° from [10−1], with a harmonic mean of 14.9."]}, "run_times": {"this_property": ["r²SCAN single point with band energies, 6 runs (11 atoms, 405 k-points): from 13 s (bands at 609 k-points) to 23 s (bands at 320 k-points) on 16 vCPUs, summing to 1.7 min.", "BoltzTraP2, band interpolation and Boltzmann transport, 3 runs (11 atoms): from 8 s (5 bands, 168 irreducible k-points) to 13 s (6 bands, 1,217 irreducible k-points) on 4 vCPUs (AMD EPYC), summing to 29 s.", "Together these used 29 vCPU-minutes."]}}